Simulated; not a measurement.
{"formula": "C8H20ClLiO8", "space_group": "C2/c", "property": "electric field gradients and quadrupole couplings", "method": {"name": "r²SCAN+rVV10", "program": "dft", "known_error": "In our tests on 74 crystals, 83 quadrupole couplings of various elements lay typically 10% from the measured ones, and within 25% four times in five, though small ones can be far off."}, "notes": ["The gradients are for atoms at rest. Vzz is the tensor's principal value of largest size. A coupling is the size of eQVzz/h, for the isotope's tabulated quadrupole moment Q (Stone, IAEA, INDC(NDS)-0833, 2021). A site's number counts its element's sites in the structure's order.", "Our tests had no ²H. Where water or a CH₃, NH₃ or NH₄ group turns, a measured coupling is an average, and can be far smaller.", "The remaining notes are on the crystal's structure and ground state.", "In a crystal of molecules, the gap in r²SCAN+rVV10 was typically 35 to 45% narrower than by G₀W₀ in our tests."], "caution": "Some of these results are doubtful; see the notes after them.", "structure": {"cell": {"a": 12.595, "b": 8.758, "c": 11.98, "beta": 105.07}, "sites": [["Li", "4e", 0, 0.0743, 0.25], ["H", "8f", 0.0182, 0.4281, 0.1278], ["H", "8f", 0.0209, 0.2744, 0.4731], ["H", "8f", 0.1099, 0.3616, 0.0466], ["H", "8f", 0.1041, 0.0321, 0.0182], ["H", "8f", 0.1557, 0.3732, 0.3039], ["H", "8f", 0.1922, 0.1232, 0.9443], ["H", "8f", 0.2068, 0.3063, 0.5831], ["H", "8f", 0.247, 0.3103, 0.2216], ["H", "8f", 0.2586, 0.0561, 0.304], ["H", "8f", 0.2438, 0.0261, 0.5449], ["C", "8f", 0.047, 0.3275, 0.0899], ["C", "8f", 0.1719, 0.0147, 0.9792], ["C", "8f", 0.1822, 0.2743, 0.2615], ["C", "8f", 0.2261, 0.1493, 0.3465], ["O", "8f", 0.049, 0.1444, 0.6791], ["O", "8f", 0.0842, 0.3388, 0.8221], ["O", "8f", 0.0902, 0.2161, 0.1766], ["O", "8f", 0.138, 0.0962, 0.3901], ["Cl", "4e", 0, 0.7561, 0.25]], "relaxed_in": "r²SCAN+rVV10", "starting_structure": "a measured one from the Crystallography Open Database"}, "values": {"sites": {"Li": {"Vzz_1e21_V_per_m2": -0.051, "asymmetry": 0.85, "isotope": "7Li", "quadrupole_coupling_size_MHz": 0.049, "highest_NQR_line_MHz": 0.027}, "H1": {"Vzz_1e21_V_per_m2": 2.61, "asymmetry": 0.09, "isotope": "2H", "quadrupole_coupling_size_MHz": 0.18, "highest_NQR_line_MHz": 0.139}, "H2": {"Vzz_1e21_V_per_m2": 2.78, "asymmetry": 0.1, "isotope": "2H", "quadrupole_coupling_size_MHz": 0.192, "highest_NQR_line_MHz": 0.149}, "H3": {"Vzz_1e21_V_per_m2": 2.69, "asymmetry": 0.1, "isotope": "2H", "quadrupole_coupling_size_MHz": 0.186, "highest_NQR_line_MHz": 0.144}, "H4": {"Vzz_1e21_V_per_m2": 2.78, "asymmetry": 0.09, "isotope": "2H", "quadrupole_coupling_size_MHz": 0.192, "highest_NQR_line_MHz": 0.148}, "H5": {"Vzz_1e21_V_per_m2": 2.58, "asymmetry": 0.08, "isotope": "2H", "quadrupole_coupling_size_MHz": 0.178, "highest_NQR_line_MHz": 0.137}, "H6": {"Vzz_1e21_V_per_m2": 2.67, "asymmetry": 0.09, "isotope": "2H", "quadrupole_coupling_size_MHz": 0.185, "highest_NQR_line_MHz": 0.143}, "H7": {"Vzz_1e21_V_per_m2": 2.61, "asymmetry": 0.06, "isotope": "2H", "quadrupole_coupling_size_MHz": 0.181, "highest_NQR_line_MHz": 0.138}, "H8": {"Vzz_1e21_V_per_m2": 2.64, "asymmetry": 0.06, "isotope": "2H", "quadrupole_coupling_size_MHz": 0.182, "highest_NQR_line_MHz": 0.14}, "H9": {"Vzz_1e21_V_per_m2": 2.66, "asymmetry": 0.07, "isotope": "2H", "quadrupole_coupling_size_MHz": 0.183, "highest_NQR_line_MHz": 0.141}, "H10": {"Vzz_1e21_V_per_m2": 2.71, "asymmetry": 0.09, "isotope": "2H", "quadrupole_coupling_size_MHz": 0.188, "highest_NQR_line_MHz": 0.145}, "C1": {"Vzz_1e21_V_per_m2": 4.42, "asymmetry": 0.09}, "C2": {"Vzz_1e21_V_per_m2": 4.36, "asymmetry": 0.12}, "C3": {"Vzz_1e21_V_per_m2": 3.92, "asymmetry": 0.16}, "C4": {"Vzz_1e21_V_per_m2": 3.92, "asymmetry": 0.1}, "O1": {"Vzz_1e21_V_per_m2": 19.8, "asymmetry": 0.03, "isotope": "17O", "quadrupole_coupling_size_MHz": 12.3, "highest_NQR_line_MHz": 3.68}, "O2": {"Vzz_1e21_V_per_m2": 19.4, "asymmetry": 0.04, "isotope": "17O", "quadrupole_coupling_size_MHz": 12.0, "highest_NQR_line_MHz": 3.61}, "O3": {"Vzz_1e21_V_per_m2": -19.1, "asymmetry": 0.83, "isotope": "17O", "quadrupole_coupling_size_MHz": 11.8, "highest_NQR_line_MHz": 3.21}, "O4": {"Vzz_1e21_V_per_m2": -18.7, "asymmetry": 0.89, "isotope": "17O", "quadrupole_coupling_size_MHz": 11.5, "highest_NQR_line_MHz": 3.11}, "Cl": {"Vzz_1e21_V_per_m2": -0.52, "asymmetry": 0.52, "Vzz_axis": "at 35° to its shortest bond (to O)", "isotope": "35Cl", "quadrupole_coupling_size_MHz": 1.02, "highest_NQR_line_MHz": 0.532}}}, "ground_state": {"method": "r²SCAN+rVV10", "program": "dft", "energy_above_hull_meV_per_atom": 428, "magnetic_order": "none"}, "notes_on_the_results": {"notes": ["By Löwdin's projections, Cl's p orbital along the axis of Vzz holds 1.01 electrons, and the two across it 1.01 each on average. These counts move charge from anions to cations, so they compare only between sites with like neighbours, and to about 0.03 electron. In our tests an imbalance of under 0.2 electron followed the gradient poorly.", "Where the asymmetry is near 1, Vzz's sign and axis say little.", "The remaining notes are on the crystal's structure and ground state.", "Its volume ends 8% smaller than in the measured structure from which it began. The calculation leaves out thermal and zero-point expansion."]}, "run_times": {"this_property": ["r²SCAN+rVV10 single point with electric field gradients (76 atoms, 72 k-points): 13 s on 16 vCPUs (AMD EPYC).", "r²SCAN+rVV10 single point (76 atoms, 72 k-points): 19 s on 16 vCPUs (AMD EPYC).", "Together these used 8.5 vCPU-minutes."]}}